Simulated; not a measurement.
{"material": "amorphous Zr₃₆Ta₃₀Ge₂₂Te₁₂ oxide", "nominal_atomic_percent": {"Ge": 6.98, "O": 68.25, "Ta": 9.52, "Te": 3.81, "Zr": 11.43}, "how_its_cells_were_made": "The learned potential PET-MAD-S 1.6 cooled 6 melts of about 104 atoms (starting temperature 4000 to 4400 K) at 88 to 98 K/ps, with its pressure corrected to DFT's, to 45% of their starting temperature, and then to 300 K in a few ps. VASP, in r²SCAN+rVV10 without spin, then relaxed each glass's atoms and volume at 0 K. Springs kept the hot anions from pairing. So fast a quench leaves more disorder than a real glass has, and the composition may really crystallise or unmix.", "cells": 6, "density": {"method": "The volume that VASP's r²SCAN+rVV10 gave after the learned potential's quench.", "known_error": "It was 4% from the measured density (root mean square) in 45 oxide glasses and dense films.", "g_per_cm3": 5.88}, "thermal_conductivity": {"method": "Calculated by the harmonic theory of Allen and Feldman, in r²SCAN+rVV10 without spin, by our plane-wave PAW DFT code. That relaxed each cell's atoms again at its volume, to 0.003 eV/Å, and found its force constants by perturbation theory, at 500 eV and Γ. They were interpolated to 4×4×4 wavevectors, with the long-ranged forces of the Born charges. A mode's diffusivity sums its couplings to the others by the heat flux, and we gave that sum's delta function a Gaussian's standard deviation of 1.1 meV, which is four spacings of the lower half of the modes. The modes have Bose–Einstein statistics, and the structure is frozen at every temperature. Anharmonicity, the long free paths of sound waves, any electrons' heat and a film's interfaces are left out.", "known_error": "It usually reads low, and it failed its check on films. For about 55 bulk oxide glasses at room temperature, it gave a median 0.8 of the measured value, and 0.65 to 1.1 for eight in ten. About a quarter of those were measured as diffusivities, which we multiplied by our own heat capacities. For 19 oxide and nitride films the median was 0.8 too, but that range was 0.5 to 1.6, and it predicted the changes between one laboratory's films no better than assuming none. In–Zn and In–Ga–Zn oxides read 0.45 to 0.75, and no oxide of Hf or Zr could be checked. Other temperatures are nearly unchecked, and the cold values can be much lower still, as Si₃N₄'s was at 100 K.", "numerical_tests": "In tests on three to fourteen oxide cells each, other k-points, a higher cutoff or HSE06 moved the value at 300 K by under 2%. Twice the atoms moved Al₂O₃'s by 2%, and SiO₂'s by −1 ± 8%. VASP's force constants, with our own sum, agreed within 3% in two cells.", "cautions": ["Some of these results are doubtful; see the notes after them."], "at_300_k_w_per_m_k": 0.707, "its_standard_error_over_the_cells": 0.009, "by_cell_at_300_k_w_per_m_k": {"1": 0.681, "2": 0.715, "3": 0.739, "4": 0.698, "5": 0.715, "6": 0.691}, "thermal_diffusivity_at_300_k_mm2_per_s": 0.316, "by_temperature_w_per_m_k": {"100 K": 0.36, "150 K": 0.492, "200 K": 0.587, "250 K": 0.656, "300 K": 0.707, "400 K": 0.773, "500 K": 0.811, "600 K": 0.834}, "notes_on_the_results": {"cautions": ["In cell 2, some interpolated modes away from Γ are imaginary, and are left out.", "In cell 2, halving or doubling the Gaussian changes the value at 100 K by 11%."]}}, "minimum_thermal_conductivity": {"method": "Cahill and Pohl's formula, for comparison, with the speeds of sound from Voigt's averages of VASP's r²SCAN+rVV10 elastic constants. For those a learned potential proposed how the ions follow a strain.", "known_error": "For about 75 oxides and nitrides, the value at 300 K was a median 1.0 times the measured one, and 0.7 to 1.6 for eight in ten. Such cells' Young's moduli average about a fifth under the measured ones, so the speeds are probably a tenth low.", "longitudinal_and_transverse_speeds_km_per_s": [4.48, 2.47], "at_300_k_w_per_m_k": 0.84, "at_high_temperature_w_per_m_k": 0.91}, "thermodynamics": {"method": "Our harmonic sums over the same r²SCAN+rVV10 modes of our DFT code, at constant volume.", "known_error": "They weren't checked against measurements. They leave out anharmonicity, expansion, the glass transition and the configurational entropy.", "heat_capacity_j_per_g_k": {"100 K": 0.16, "150 K": 0.239, "200 K": 0.299, "250 K": 0.345, "300 K": 0.38, "400 K": 0.425, "500 K": 0.452, "600 K": 0.469}, "vibrational_entropy_at_300_k_j_per_k_and_mole_of_atoms": 19.7, "zero_point_energy_mev_per_atom": 71.4}, "vibrations": {"method": "Our sums over the same harmonic r²SCAN+rVV10 modes and Allen–Feldman diffusivities of our DFT code, with the cells pooled. A participation ratio is 1 where all atoms share a mode's energy equally.", "known_error": "They weren't checked against measurements. In four cells of various glasses, VASP's wavenumbers agreed within about 5 cm⁻¹ (root mean square). So small a cell describes the lowest band poorly, and overstates a localised mode's participation ratio.", "columns": ["per cent of the modes", "their mean diffusivity in mm²/s", "per cent of the conductivity at 300 K", "their mean participation ratio at Γ", "per cent of the infrared intensity at Γ, by the Born charges of every cell"], "by_wavenumber_per_cm": {"0 to 100": [9.4, 0.535, 21.4, 0.25, 0.9], "100 to 200": [17.7, 0.349, 25.3, 0.36, 4.2], "200 to 300": [17.7, 0.303, 20.4, 0.41, 12.1], "300 to 400": [14.0, 0.259, 12.4, 0.37, 17.6], "400 to 500": [12.0, 0.22, 7.8, 0.29, 17.4], "500 to 600": [8.2, 0.223, 4.6, 0.19, 13.6], "600 to 700": [6.9, 0.266, 3.7, 0.18, 14.3], "700 to 800": [6.3, 0.262, 2.7, 0.2, 11.4], "800 to 900": [5.1, 0.236, 1.5, 0.15, 6.1], "900 to 1000": [2.5, 0.105, 0.3, 0.07, 2.3], "1000 to 1100": [0.1, 0.008, 0.0, 0.02, 0.1]}}, "dielectric_response": {"method": "Perturbation theory in r²SCAN+rVV10 by our DFT code, on a shifted 2×2×2 mesh, with the ions' part from the harmonic modes at Γ. One soft mode can dominate that part in a cell, so these are medians over every cell.", "known_error": "These weren't themselves checked against measurements. In 356 oxide cells both constants were a median 2% above those of a method in VASP, whose static constant erred by about 25% against measured oxides. That one was 1.6 to 1.8 times too high for five of nine films with much La or Zr, and only 0.4 to 0.6 of the four highest measured constants, those of Nb₂O₅, SrTa₂O₆, LaLuO₃ and a bismuth borate.", "electronic_dielectric_constant": 4.09, "static_dielectric_constant": 16.8, "mean_born_charges_e": {"Ge": 3.86, "O": -2.29, "Ta": 5.69, "Te": 4.18, "Zr": 5.2}}, "run_times": ["r²SCAN+rVV10 relaxation, perturbation theory with a field and Allen–Feldman sums in our DFT code, 6 runs (101 to 104 atoms): 616 to 911 s each on 16 vCPUs (AMD EPYC, Intel Xeon)."]}